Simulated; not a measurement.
{"formula": "SrScPt2", "space_group": "P4/mmm", "property": "relaxed structure and formation energy", "method": {"name": "r²SCAN", "program": "our DFT code", "known_error": "On alloys and other crystals with few anions or none in our tests, it missed measured formation enthalpies by 0.05 eV per atom and volumes by 1.5% on average. Its competing phases and elements may have used any of our builds. Put on one zero, their energies agreed within 0.13 meV per atom in nine of ten, but about one magnetic run in fifty ended in another state."}, "notes": ["A learned potential took the relaxation's first steps, and DFT finished it. No distortion of lower symmetry was looked for, except any that an order of spins or orbitals brings, so the crystal may be unstable against one.", "The values with spin–orbit coupling rest on a further run, with no atom moved. All the others leave it out. In our tests on six compounds, our DFT code and VASP differed by 0.01 eV per atom on average in the coupling's effect on the formation energy.", "The hull is built from a list of measured and predicted phases of these elements, in the same method. Most of those were relaxed by a learned potential and then loosely by DFT, which in a few left the potential's cell as it was.", "In our tests the cohesive energies of 22 transition metals missed by 0.4 eV per atom on average, and a compound carries its elements' errors in proportion.", "The states at the Fermi level are averaged over about 0.1 eV.", "The formation energy is relative to fcc Sr (ferromagnetic in r²SCAN, unlike the real metal; the moments lower that metal by about 8 meV per Sr atom), hcp Sc (ferromagnetic in r²SCAN, unlike the real metal; the moments lower that metal by about 40 meV per Sc atom) and fcc Pt.", "Our list of phases has no other structure of this formula, so none was compared."], "values": {"formation_energy_eV_per_atom": -1.061, "energy_above_hull_meV_per_atom": 50, "cohesive_energy_eV_per_atom": 5.36, "band_gap_eV": 0.0, "states_at_fermi_level_per_eV_per_atom": 0.51, "unenhanced_sommerfeld_coefficient_mJ_per_K2_per_mol_of_atoms": 1.2, "density_g_per_cm3": 10.39, "volume_Å3_per_atom": 20.88, "magnetic_order": "none", "formation_energy_with_spin_orbit_eV_per_atom": -1.015, "band_gap_with_spin_orbit_eV": 0.0, "states_at_fermi_level_with_spin_orbit_per_eV_per_atom": 0.51, "dimensions_of_bonding": 3, "is_polar": false, "nearest_neighbours_Å": {"Sc–Pt": 2.81, "Sr–Pt": 3.23}, "neighbours": {"Sr": "8 Pt at 3.23 Å, 4 Sr at 3.39 Å and 2 Sc at 3.63 Å", "Sc": "8 Pt at 2.81 Å, 4 Sc at 3.39 Å and 2 Sr at 3.63 Å", "Pt": "4 Sc at 2.81 Å, 5 Pt (1 at 2.92 and 4 at 3.39 Å) and 4 Sr at 3.23 Å"}, "lowest_mixture_of_other_formulas": [{"formula": "ScPt", "space_group": "Cmcm", "share_of_atoms": 0.5, "formation_energy_eV_per_atom": -1.32, "structure_is_from": "OQMD"}, {"formula": "SrPt", "space_group": "P6_3/mmc", "share_of_atoms": 0.5, "formation_energy_eV_per_atom": -0.902, "structure_is_by_analogy": true}], "energy_above_that_mixture_meV_per_atom": 50}, "structure": {"cell": {"a": 3.393, "c": 7.255}, "sites": [["Sr", "1a", 0, 0, 0], ["Sc", "1b", 0, 0, 0.5], ["Pt", "2h", 0.5, 0.5, 0.2987]], "relaxed_in": "r²SCAN", "before_relaxation": {"source": "a calculated one from the Alexandria database", "space_group": "P4/mmm", "cell": {"a": 3.421, "c": 7.272}, "sites": [["Sr", "1a", 0, 0, 0], ["Sc", "1b", 0, 0, 0.5], ["Pt", "2h", 0.5, 0.5, 0.2982]]}}, "notes_on_the_results": {"notes": ["The ScPt in the mixture lies 15 meV per atom below a measured form, which is in space group Pm-3m (COD 1523662).", "No lower state came from starting with parallel or opposed spins."]}, "run_times": {"relaxation_and_ground_state": ["The learned potential PET-MAD, first guess at the structure, which DFT may not use (4 atoms): 8 s on 4 vCPUs (AMD EPYC).", "Our DFT code, r²SCAN single point, 11 runs: from 5 s (4 atoms, 486 k-points, light settings) to 14 s (8 atoms, 256 k-points, spin-polarised, light settings) on 4 vCPUs (AMD EPYC), summing to 89 s.", "Our DFT code, r²SCAN relaxation (4 atoms, 432 k-points, 5 steps): 9 s on 4 vCPUs (AMD EPYC).", "Our DFT code, r²SCAN relaxation (4 atoms, 2,560 k-points, 6 steps): 15 s on 16 vCPUs (AMD EPYC).", "Our DFT code, r²SCAN single point with band energies (4 atoms, 512 k-points, bands at 228 k-points): 9 s on 4 vCPUs (AMD EPYC).", "Our DFT code, r²SCAN single point with density of states (4 atoms, 1,600 k-points): 13 s on 4 vCPUs (AMD EPYC).", "Our DFT code, r²SCAN+SOC single point with density of states (4 atoms, 1,600 k-points): 14 s on 16 vCPUs (AMD EPYC).", "Together these used 16 vCPU-minutes."]}}